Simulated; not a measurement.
{"formula": "Li2Mg[B6O7(OH)6]2·2H2O", "space_group": "P-1", "property": "band gap", "method": {"name": "HSE06, without phonons or spin–orbit coupling, but for the values that name the coupling", "program": "dft"}, "notes": ["Coordinates of k are in the reciprocal axes of the conventional cell."], "structure": {"cell": {"a": 6.881, "b": 9.044, "c": 9.25, "alpha": 70.53, "beta": 87.92, "gamma": 68.82}, "sites": [["Li", "2i", 0.2627, 0.7404, 0.7867], ["Mg", "1a", 0, 0, 0], ["H", "2i", 0.0667, 0.0259, 0.2689], ["H", "2i", 0.1015, 0.2674, 0.1705], ["H", "2i", 0.3025, 0.0474, 0.4324], ["H", "2i", 0.3397, 0.7643, 0.1585], ["H", "2i", 0.3456, 0.0281, 0.0567], ["H", "2i", 0.3588, 0.3806, 0.1638], ["H", "2i", 0.4138, 0.3445, 0.0132], ["H", "2i", 0.4964, 0.56, 0.6138], ["B", "2i", 0.0444, 0.502, 0.8255], ["B", "2i", 0.1094, 0.1133, 0.6531], ["B", "2i", 0.1379, 0.6524, 0.255], ["B", "2i", 0.2223, 0.6894, 0.4946], ["B", "2i", 0.2534, 0.2143, 0.8424], ["B", "2i", 0.4874, 0.0558, 0.6899], ["O", "2i", 0.0338, 0.8144, 0.4821], ["O", "2i", 0.0374, 0.6454, 0.8516], ["O", "2i", 0.0642, 0.9736, 0.7706], ["O", "2i", 0.0852, 0.2468, 0.7245], ["O", "2i", 0.1335, 0.5065, 0.2248], ["O", "2i", 0.2095, 0.7616, 0.125], ["O", "2i", 0.2184, 0.1009, 0.9879], ["O", "2i", 0.2355, 0.3747, 0.8526], ["O", "2i", 0.272, 0.6022, 0.3935], ["O", "2i", 0.3099, 0.0193, 0.3377], ["O", "2i", 0.3232, 0.0536, 0.6144], ["O", "2i", 0.3646, 0.6512, 0.6142], ["O", "2i", 0.4595, 0.1333, 0.7981], ["O", "2i", 0.4705, 0.3112, 0.119]], "relaxed_in": "r²SCAN+rVV10", "starting_structure": "a calculated one from the Materials Project"}, "values": {"band_gap_eV": 7.96, "gap_type": "indirect", "valence_top_at": "zone-boundary point k = (0.5, 0, 0)", "conduction_bottom_at": "Γ", "least_direct_gap_eV": 8.01, "least_direct_gap_at": "Γ", "band_gap_with_spin_orbit_eV": 7.96}, "ground_state": {"method": "r²SCAN+rVV10", "program": "dft", "energy_above_hull_meV_per_atom": 0, "band_gap_eV": 6.6, "magnetic_order": "none"}, "notes_on_the_results": {"notes": ["Spin–orbit coupling doesn't change the gap in r²SCAN on this structure, and so is taken not to change HSE06's."], "on_the_method": {"known_error": "In our tests on 19 crystals other than halides to which it gave over 6 eV, HSE06 missed the measured gap, mostly an edge of absorption, by 0.65 eV on average, and was usually too narrow."}}, "run_times": {"this_property": ["HSE06 single point with band energies (59 atoms, 12 k-points, bands at 7 k-points): 51 s on 16 vCPUs (AMD EPYC).", "r²SCAN single point, 2 runs (59 atoms): 11 s (24 k-points) and 18 s (80 k-points) on 16 vCPUs (AMD EPYC).", "r²SCAN single point with band energies, 2 runs (59 atoms, 24 k-points): 12 s (bands at 22 k-points) and 41 s (bands at 107 k-points) on 16 vCPUs (AMD EPYC).", "r²SCAN+SOC single point with band energies (59 atoms, 24 k-points, with a search for the band edges over many further k-points): 43 s on 16 vCPUs (AMD EPYC).", "Together these used 47 vCPU-minutes.", "Of these, the runs added for a study of the band edges with spin–orbit coupling (methods run: r²SCAN, r²SCAN+SOC) used 33 vCPU-minutes.", "A calculation may also rest on runs that weren't added for it."]}}